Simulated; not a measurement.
{"material": "amorphous Ta₅₉Nb₃₆Ba₅ oxide", "family": "optical oxide films and glasses", "design": {"base": "Ta", "second": "Ba", "second_percent": 5, "third": "Nb", "third_percent": 36, "fourth": null, "fourth_percent": 0}, "nominal_atomic_percent": {"Ba": 1.46, "Nb": 10.51, "O": 70.8, "Ta": 17.23}, "method": "One cell of this glass, which learned potentials quenched from the melt and DFT then relaxed. One cell's values scatter about the glass's. Springs kept the hot anions from pairing. So fast a quench leaves more disorder than a real glass has, and the composition may really crystallise or unmix. VASP then calculated the cells in r²SCAN+rVV10 at one k-point, without spin. A cell counts as relaxed if no force is over 0.15 eV/Å. A learned potential proposes how the ions follow a strain or a field, and directions in which it slides are pinned. That can leave one cell's modulus a fifth too high. The moduli are Voigt's averages, an upper bound. Neighbours are counted within 1.32 times the cation's usual distance to its three nearest anions, and their means are over the cations. The mean bond length averages each kind of bond's median. The formation energy is from the elements' crystals and molecules, whose runs had their own cutoff and k-meshes, with no correction. The electrons' responses are plain r²SCAN's. The spectrum is of independent electrons on a finer mesh, with the empty bands raised by HSE06's shift. Tauc's line is fitted where α is 30,000 to 200,000 per cm, and no gap is given where it ends well below the cells' lowest transitions. The index is at 633 nm, from ε∞ in a finite field, with that spectrum's dispersion.", "check_against_measurements": {"summary": "Against measurements on dense films and bulk glasses of oxides and oxynitrides, this method's mean error, and its root-mean-square error in a change, were: density 1% low and 5% (45 cases); Young's modulus 18% low and 21% (29 cases); index 1% high and 3% (34 cases); dielectric constant κ 3% low and 37% (76 cases); Tauc gap 13% low and 23% (31 cases, and 1 with no value). Over amorphous materials of all sorts, they were 1% high and 2% for 50 bond lengths, and 1% high and 13% for 53 coordination numbers. No formation energy or thermal conductivity was compared.", "properties": {"density": {"bar": "met", "least_change_taken_as_resolved": "12%"}, "Young's modulus": {"bar": "missed, with an error in a change of 21% (23% among films), against a bar of 11% and 64% for predicting no change", "least_change_taken_as_resolved": "26%"}, "refractive index": {"bar": "missed, with an error in a change of 4.1% among films, against a bar of 3.5% and 19% for predicting no change", "least_change_taken_as_resolved": "7%"}, "dielectric constant κ": {"bar": "missed, with an error in a change of 37% (45% among films), against a bar of 15% and 90% for predicting no change", "least_change_taken_as_resolved": "57%"}, "Tauc gap": {"bar": "missed, with an error in a change of 23%, against a bar of 9% and 39% for predicting no change", "least_change_taken_as_resolved": "26%"}, "mean bond length": {"bar": "missed, with an error in a change of 2.7% among films, against a bar of 2% and 22% for predicting no change", "least_change_taken_as_resolved": "4%"}, "mean coordination number": {"bar": "missed, with an error in a change of 13% (15% among films), against a bar of 10% and 69% for predicting no change", "least_change_taken_as_resolved": "17%"}}}, "atoms_in_the_cell": {"Ba": 2, "Nb": 11, "O": 72, "Ta": 17}, "density_g_per_cm3": 6.03, "youngs_modulus_gpa": 84.544, "mean_coordination": 5.967, "mean_bond_length_angstrom": 2.063, "formation_energy_ev_per_atom": -2.976, "bulk_modulus_gpa": 56.706, "shear_modulus_gpa": 33.777, "failures": [], "structure_from_the_learned_potential": {"cubic_cell_side_angstrom": 11.486, "positions_angstrom": {"Ba": [[4.362, 4.047, 8.538], [11.443, 7.109, 1.899]], "Nb": [[8.736, 0.187, 11.066], [9.579, 11.014, 3.068], [2.569, 4.701, 0.882], [6.994, 7.039, 10.658], [4.692, 0.984, 6.646], [5.563, 11.161, 3.51], [1.694, 10.54, 3.763], [3.262, 0.627, 0.56], [0.556, 0.89, 9.587], [5.896, 0.485, 9.597], [9.989, 6.213, 5.639]], "O": [[0.676, 10.764, 5.695], [11.354, 10.71, 3.092], [4.51, 5.27, 1.764], [6.127, 3.083, 2.067], [8.99, 8.994, 2.766], [3.171, 1.885, 7.414], [10.388, 1.015, 10.422], [6.735, 6.502, 8.812], [5.154, 11.092, 8.144], [3.349, 9.158, 9.627], [6.932, 10.888, 10.737], [5.228, 7.633, 10.574], [0.77, 2.86, 9.298], [1.949, 1.006, 4.452], [10.146, 8.298, 5.43], [1.428, 7.568, 9.842], [4.033, 7.499, 3.23], [7.046, 6.743, 2.739], [1.375, 8.723, 4.494], [3.298, 3.647, 3.907], [3.068, 6.027, 5.467], [9.392, 10.129, 10.022], [10.446, 5.967, 3.955], [10.54, 4.683, 6.585], [5.644, 5.015, 3.957], [4.563, 0.913, 2.08], [7.372, 8.331, 0.551], [7.789, 1.387, 9.602], [7.467, 3.79, 7.191], [5.969, 11.255, 5.568], [8.817, 7.508, 10.06], [3.315, 11.264, 6.193], [8.014, 0.682, 6.733], [1.762, 11.198, 8.267], [3.37, 5.291, 10.709], [5.919, 1.92, 8.19], [8.978, 7.181, 7.46], [3.564, 6.586, 8.371], [2.079, 0.535, 2.133], [0.04, 1.176, 7.66], [6.765, 9.607, 4.086], [2.901, 2.86, 1.377], [3.551, 10.341, 0.485], [8.224, 1.736, 0.704], [4.557, 1.196, 4.431], [7.083, 0.531, 2.95], [8.244, 9.799, 7.704], [6.7, 8.457, 6.311], [1.971, 8.479, 7.226], [9.236, 10.893, 1.179], [7.563, 2.952, 4.403], [5.668, 5.601, 6.528], [8.032, 5.773, 5.52], [2.156, 5.622, 2.618], [0.665, 10.428, 10.355], [1.53, 4.837, 7.687], [3.604, 10.257, 3.556], [8.306, 4.277, 2.188], [5.516, 9.612, 2.046], [9.004, 10.652, 4.883], [9.748, 2.803, 8.123], [6.824, 5.472, 0.163], [1.988, 1.186, 10.79], [11.16, 9.063, 8.062], [3.052, 7.55, 0.665], [0.882, 5.014, 0.491], [1.049, 2.663, 6.103], [5.217, 2.885, 6.037], [1.778, 9.284, 2.176], [0.399, 6.829, 6.328], [4.656, 1.271, 10.709], [9.532, 1.397, 3.088]], "Ta": [[7.548, 10.262, 5.962], [6.542, 4.057, 5.498], [6.443, 4.943, 2.013], [9.39, 8.761, 8.75], [3.738, 5.631, 3.673], [0.085, 3.336, 7.574], [7.962, 2.428, 2.454], [2.184, 6.457, 7.043], [3.341, 7.275, 10.22], [3.211, 1.918, 3.237], [7.093, 6.777, 6.962], [1.672, 0.847, 6.536], [0.317, 8.832, 6.051], [3.595, 8.86, 1.932], [8.057, 2.128, 7.852], [1.568, 9.4, 9.106], [7.232, 8.535, 2.424]]}}, "structure_relaxed_by_dft": {"cubic_cell_side_angstrom": 11.501, "positions_angstrom": {"Ba": [[4.347, 4.058, 8.542], [0.058, 7.154, 2.034]], "Nb": [[8.771, 0.206, 11.091], [9.584, 11.033, 3.089], [2.598, 4.688, 0.9], [7.002, 7.053, 10.669], [4.726, 0.972, 6.682], [5.56, 11.185, 3.507], [1.706, 10.559, 3.765], [3.26, 0.649, 0.553], [0.562, 0.867, 9.581], [5.921, 0.504, 9.635], [9.992, 6.214, 5.687]], "O": [[0.715, 10.773, 5.704], [11.364, 10.722, 3.139], [4.524, 5.263, 1.761], [6.134, 3.073, 2.053], [8.974, 9.026, 2.767], [3.182, 1.887, 7.419], [10.404, 1.022, 10.411], [6.721, 6.478, 8.821], [5.205, 11.117, 8.148], [3.351, 9.173, 9.642], [6.957, 10.927, 10.78], [5.227, 7.63, 10.577], [0.769, 2.859, 9.306], [1.963, 1.009, 4.465], [10.166, 8.296, 5.398], [1.43, 7.562, 9.796], [4.068, 7.508, 3.209], [7.047, 6.747, 2.743], [1.366, 8.719, 4.474], [3.309, 3.66, 3.891], [3.061, 6.055, 5.457], [9.393, 10.148, 10.029], [10.472, 5.924, 4.018], [10.535, 4.699, 6.664], [5.663, 4.999, 3.949], [4.572, 0.886, 2.086], [7.353, 8.345, 0.546], [7.794, 1.396, 9.631], [7.478, 3.811, 7.215], [5.925, 11.235, 5.552], [8.794, 7.536, 10.037], [3.348, 11.285, 6.198], [7.93, 0.686, 6.732], [1.777, 11.21, 8.255], [3.373, 5.31, 10.734], [5.911, 1.95, 8.247], [8.965, 7.221, 7.44], [3.569, 6.597, 8.378], [2.086, 0.523, 2.152], [0.048, 1.17, 7.663], [6.754, 9.608, 4.094], [2.933, 2.817, 1.36], [3.548, 10.368, 0.488], [8.259, 1.742, 0.723], [4.586, 1.22, 4.433], [7.1, 0.522, 2.96], [8.232, 9.831, 7.714], [6.673, 8.472, 6.336], [1.98, 8.502, 7.217], [9.29, 10.93, 1.189], [7.567, 2.944, 4.417], [5.649, 5.605, 6.512], [8.027, 5.765, 5.539], [2.197, 5.637, 2.617], [0.651, 10.434, 10.33], [1.548, 4.828, 7.677], [3.623, 10.257, 3.582], [8.316, 4.28, 2.205], [5.521, 9.634, 2.035], [9.004, 10.652, 4.908], [9.758, 2.754, 8.101], [6.846, 5.473, 0.156], [1.986, 1.179, 10.791], [11.164, 9.107, 8.035], [3.036, 7.583, 0.658], [0.919, 5.017, 0.508], [1.049, 2.671, 6.098], [5.236, 2.879, 6.069], [1.797, 9.325, 2.172], [0.385, 6.855, 6.374], [4.675, 1.283, 10.747], [9.538, 1.396, 3.119]], "Ta": [[7.521, 10.268, 5.963], [6.553, 4.066, 5.514], [6.46, 4.948, 2.005], [9.396, 8.8, 8.742], [3.773, 5.652, 3.69], [0.091, 3.333, 7.584], [7.96, 2.429, 2.471], [2.181, 6.468, 7.051], [3.337, 7.277, 10.236], [3.233, 1.922, 3.248], [7.078, 6.784, 6.979], [1.698, 0.861, 6.534], [0.31, 8.853, 6.046], [3.618, 8.894, 1.921], [8.044, 2.13, 7.865], [1.582, 9.402, 9.082], [7.22, 8.545, 2.426]]}}, "run_times": ["melt and quench on the learned potential PET-MAD-S 1.6 (with VASP's single points, to correct its pressure), 6 runs (100 to 102 atoms): 6,386 to 9,798 s each on 4 vCPUs (AMD EPYC, Intel Xeon).", "r²SCAN+rVV10 relaxation in VASP, 6 runs (100 to 102 atoms): 837 to 1,450 s each on 16 vCPUs (AMD EPYC).", "r²SCAN response to a field in VASP, 4 runs (100 to 102 atoms): 2,806 to 4,291 s each on 16 vCPUs (AMD EPYC).", "r²SCAN+rVV10 force constants in VASP, 4 runs (100 to 102 atoms): 573 to 1,289 s each on 16 vCPUs (AMD EPYC, Intel Xeon).", "r²SCAN+rVV10 elastic constants in VASP, 6 runs (100 to 102 atoms): 946 to 1,542 s each on 16 vCPUs (AMD EPYC, Intel Xeon).", "HSE06 levels in VASP, 4 runs (100 to 102 atoms): 459 to 495 s each on 16 vCPUs (AMD EPYC).", "r²SCAN optical spectrum in VASP, 4 runs (100 to 102 atoms): 801 to 1,550 s each on 16 vCPUs (AMD EPYC, Intel Xeon)."]}